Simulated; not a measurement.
{"formula": "CdScO(AsO4)", "space_group": "C2/c", "property": "spin–orbit splittings at the band edges", "method": {"name": "r²SCAN with spin–orbit coupling", "program": "dft", "known_error": "In our tests on 11 semiconductors with no atom heavier than tellurium, r²SCAN's split-off energies were typically 5% under the measured ones (in Carrier and Wei, arXiv:cond-mat/0403409), while its gaps are usually too narrow, and its spin splittings have had only one test against measurement (Sakano et al., arXiv:1205.3005)."}, "notes": ["The bands, and so the gap, were made self-consistent with spin–orbit coupling, with no atom moved.", "The crystal has an inversion, which with time reversal keeps every level twofold, so no band's spins are split.", "The remaining notes are on the crystal's structure and ground state.", "The gap in r²SCAN is typically 20 to 30% too narrow, by our tests."], "values": {"r²SCAN_gap_without_the_coupling_eV": 2.73, "r²SCAN_gap_with_the_coupling_eV": 2.73, "valence_top_at": "Γ", "conduction_bottom_at": "Γ", "valence_spin_splitting_meV": 0, "valence_spin_splitting_coefficient_α_eV_Å": 0, "conduction_spin_splitting_meV": 0, "conduction_spin_splitting_coefficient_α_eV_Å": 0}, "structure": {"cell": {"a": 7.002, "b": 8.842, "c": 7.398, "beta": 113.65}, "sites": [["Cd", "4e", 0, 0.3226, 0.25], ["Sc", "4a", 0, 0, 0], ["As", "4e", 0, 0.6676, 0.25], ["O", "4e", 0, 0.086, 0.25], ["O", "8f", 0.1015, 0.2232, 0.6234], ["O", "8f", 0.1726, 0.4542, 0.9097]], "relaxed_in": "r²SCAN", "starting_structure": "a calculated one from the Alexandria database"}, "ground_state": {"method": "r²SCAN", "program": "dft", "energy_above_hull_meV_per_atom": 28, "magnetic_order": "none"}, "notes_on_the_results": {"notes": ["Without the coupling, neither edge is a threefold level that lies clear of the other bands, so no split-off energy is given."]}, "run_times": {"this_property": ["r²SCAN+SOC single point with band energies (16 atoms, 45 k-points, with a search for the band edges over many further k-points): 17 s on 16 vCPUs (Intel Xeon)."]}}